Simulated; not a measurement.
{"formula": "Ba2BiTaO6", "space_group": "R-3", "property": "band gap", "method": {"name": "HSE06, without phonons or spin–orbit coupling, but for the values that name the coupling", "program": "dft", "known_error": "In our tests on 25 oxides of early transition metals to which it gave 2 to 4 eV, HSE06 missed the measured gap, mostly an edge of absorption, by 0.4 eV on average, and was usually too wide."}, "notes": ["The change that spin–orbit coupling makes to the gap is from HSE06 made self-consistent with it.", "Coordinates of k are in the reciprocal axes of the conventional cell."], "structure": {"cell": {"a": 6.094, "c": 14.717}, "sites": [["Ba", "6c", 0, 0, 0.2511], ["Bi", "3a", 0, 0, 0], ["Ta", "3b", 0, 0, 0.5], ["O", "18f", 0.03, 0.4618, 0.2445]], "relaxed_in": "r²SCAN", "starting_structure": "a calculated one from the Materials Project"}, "values": {"band_gap_eV": 3.62, "gap_type": "indirect", "valence_top_at": "zone-boundary point k = (0, 0, 1.5)", "conduction_bottom_at": "zone-boundary point k = (0.5, 0, 0.5)", "least_direct_gap_eV": 3.65, "least_direct_gap_at": "zone-boundary point k = (0.5, 0, 0.5)", "band_gap_with_spin_orbit_eV": 2.98, "least_direct_gap_with_spin_orbit_eV": 3.01}, "measured": ["Measured on Ba2TaBiO6 (R-3): band gap 3.2 eV (film, 40 nm, optical absorption)."], "ground_state": {"method": "r²SCAN", "program": "dft", "energy_above_hull_meV_per_atom": 10, "band_gap_eV": 2.91, "band_gap_with_spin_orbit_eV": 2.32, "magnetic_order": "none"}, "run_times": {"this_property": ["HSE06 single point with band energies, 2 runs (10 atoms, bands at 2 k-points): 9 s (3×3×3 k-mesh) and 15 s (4×4×4 k-mesh) on 16 vCPUs (AMD EPYC).", "HSE06+SOC single point with band energies (10 atoms, 3×3×3 k-mesh, bands at 2 k-points): 53 s on 16 vCPUs (AMD EPYC).", "Together these used 21 vCPU-minutes."]}}